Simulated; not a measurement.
{"formula": "Ba3Ca4Sn4", "space_group": "Immm", "property": "orbital make-up of the electronic states", "method": {"name": "r²SCAN, with Löwdin's projections of the states", "program": "our DFT code", "known_error": "In our tests on 61 crystals, our DFT code and VASP agreed within 0.05 eV on a centre and 1 point on a share nine times in ten, but another choice of orbitals often changes a share by 10 to 60% of itself, and typically moves a centre by 0.1 eV, or by 0.3 for an early metal's d and 0.7 for a metal's p."}, "notes": ["Our DFT code projects the states on free atoms' orbitals, made orthogonal by Löwdin's method, and our own script averages over energy, so counts and shares are approximate.", "A shell's centre is the mean energy of the middle 80% of its filled states, over all its element's atoms, and its marks are the means around their 10% and 90% points. Its count includes its share of the bonds, so a formally empty shell has one too.", "Energies are from the valence-band top, and states are counted down to −17 eV. A shell may have gaps between its marks, so its centre is a mean and needn't be a level. Weight in a distant band can pull a mark far out, and the centre too.", "The shares of the highest filled and the lowest empty state are means over any states that are degenerate with them. Those within 0.3 eV can differ, since a flatter band nearby can outweigh that state.", "The rest of the states lies in shells that aren't named, such as most elements' outer s, or in no orbital, as between the atoms. Most metals' empty p shells aren't projected on, so their neighbours' counts and shares take in part of that weight.", "The empty d shells of Ba and Ca are projected on for the shares, and not for the counts.", "The d shells of Ba and Ca are wide enough to take in part of the neighbours' states, so their weight in the filled states can be too high.", "These states are calculated without spin–orbit coupling, which would split Ba 5p and Sn 5p."], "caution": "The crystal's structure or ground state is in some doubt; see the notes after the results.", "values": {"filled_shells": {"Ba 5p": {"electrons_per_atom": 6.0, "centre_eV": -13.99, "lower_mark_eV": -14.2, "upper_mark_eV": -13.8}, "Sn 5s": {"electrons_per_atom": 1.7, "centre_eV": -6.6, "lower_mark_eV": -7.3, "upper_mark_eV": -5.1}, "Sn 5p": {"electrons_per_atom": 4.3, "centre_eV": -1.16, "lower_mark_eV": -2.3, "upper_mark_eV": -0.4}}, "shares_within_0.3_eV_of_the_valence_band_top_percent": {"Sn 5p": 56, "Ba 5d": 24, "Ca 3d": 15, "the rest": 5}, "shares_within_0.3_eV_of_the_conduction_band_bottom_percent": {"Ba 5d": 44, "Ca 3d": 22, "Sn 5p": 19, "Sn 5s": 4, "the rest": 12}, "shares_of_the_highest_filled_state_percent": {"Sn 5p": 51, "Ba 5d": 36, "Ca 3d": 10, "the rest": 2}, "shares_of_the_lowest_empty_state_percent": {"Ba 5d": 45, "Ca 3d": 34, "the rest": 21}}, "structure": {"cell": {"a": 5.335, "b": 8.456, "c": 17.888}, "sites": [["Ba", "2a", 0, 0, 0], ["Ba", "4j", 0.5, 0, 0.3899], ["Ca", "8l", 0, 0.2907, 0.326], ["Sn", "4h", 0, 0.1799, 0.5], ["Sn", "4i", 0, 0, 0.2109]], "relaxed_in": "r²SCAN", "starting_structure": "a calculated one from the Alexandria database"}, "ground_state": {"method": "r²SCAN", "program": "our DFT code", "energy_above_hull_meV_per_atom": 12, "magnetic_order": "none"}, "notes_on_the_results": {"notes": ["The highest energy at which Ba 5p holds most of the states is −13.82 eV, and the next band begins 6.20 eV above that.", "The remaining notes are on the crystal's structure and ground state.", "In r²SCAN, a gap as narrow as this crystal's is often half the real one, or less."]}, "run_times": {"this_property": ["Our DFT code, r²SCAN single point with density of states, 2 runs (11 atoms, 6×6×6 k-mesh, 11×11×11 k-mesh for the density of states): 56 to 67 s each on 16 vCPUs (AMD EPYC).", "Of these, the runs added for the analysis of the shells (methods run: r²SCAN) used 18 vCPU-minutes.", "Of these, the runs added for the analysis of the band edges (methods run: r²SCAN) used 15 vCPU-minutes.", "A calculation may also rest on runs that weren't added for it."]}}